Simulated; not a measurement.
{"formula": "Ni3Mo2O8(TeO3)", "space_group": "C2/m", "property": "magnetic ground state among collinear orders", "method": {"name": "r²SCAN+U (U = 2.4 eV on Ni and 2.7 eV on Mo)", "program": "dft", "known_error": "On oxides and halides with a U in our tests, it told rightly whether a magnet has a net moment or is an antiferromagnet in 158 of 184, missed measured ordered moments by 0.3 μB on average, and gave an order to 10 of 11 that really have none. Its competing phases and elements may have used one too. Put on one zero, their energies agreed within 0.13 meV per atom in nine of ten, but about one magnetic run in fifty ended in another state."}, "notes": ["The moments are spins alone, and a site's is that within a sphere whose radius is about 0.4 of its atom's shortest bond.", "A label such as Ni1 counts that element's sites, in the structure's order.", "The values with spin–orbit coupling rest on a further run, with no atom moved and the spins started along c. All the others leave it out.", "In our tests on oxides of divalent Mn or Ni, the gap in r²SCAN with a U was mostly too narrow, by up to 1.8 eV."], "caution": "Some of these results are doubtful; see the notes after them.", "structure": {"cell": {"a": 9.581, "b": 8.772, "c": 10.097, "beta": 103.41}, "sites": [["Ni", "4i", 0.2391, 0, 0.8901], ["Ni", "8j", 0.2379, 0.1755, 0.6322], ["Mo", "4g", 0, 0.2856, 0], ["Mo", "4i", 0.4667, 0, 0.2628], ["Te", "4i", 0.0841, 0, 0.3154], ["O", "4i", 0.1191, 0, 0.692], ["O", "4i", 0.3682, 0, 0.6052], ["O", "4i", 0.3943, 0, 0.0642], ["O", "8j", 0.1157, 0.1633, 0.9429], ["O", "8j", 0.1195, 0.3461, 0.1698], ["O", "8j", 0.1269, 0.3436, 0.6969], ["O", "8j", 0.1349, 0.1657, 0.4325]], "relaxed_in": "r²SCAN+U (U = 2.4 eV on Ni and 2.7 eV on Mo)", "starting_structure": "a measured one from the Crystallography Open Database"}, "values": {"magnetic_order": "antiferromagnetic", "kind_of_order_is_decided_in_this_method": true, "net_moment_μB_per_formula_unit": 0.0, "site_moments_μB": {"Ni1": [1.69, -1.69], "Ni2": [1.7, -1.7], "O1": [0.09, -0.09], "O2": [0.06, -0.06], "O5": [0.05, -0.05], "O7": [0.06, -0.06]}, "with_spin_orbit": {"sizes_of_spin_moments_μB": {"Ni": 1.69}}, "without_it_on_the_same_k_points": {"sizes_of_spin_moments_μB": {"Ni": 1.69}}, "list_of_orders": [{"order": "the ground state's order (spins opposed in none of the Ni1–Ni2 pairs at 3.02 Å, none of the Ni2–Ni2 pairs at 3.03 Å, all at 4.72 Å and all of the Ni1–Ni1 pairs at 4.90 Å)", "energy_meV_per_magnetic_atom": -1.5}, {"order": "spins opposed in none of the Ni1–Ni2 pairs at 3.02 Å, none of the Ni2–Ni2 pairs at 3.03 Å, all at 4.72 Å and none of the Ni1–Ni1 pairs at 4.90 Å", "energy_meV_per_magnetic_atom": -1.1}, {"order": "spins opposed in none of the Ni1–Ni2 pairs at 3.02 Å, all of the Ni2–Ni2 pairs at 3.03 Å, all at 4.72 Å and all of the Ni1–Ni1 pairs at 4.90 Å", "energy_meV_per_magnetic_atom": -0.5}, {"order": "parallel spins", "energy_meV_per_magnetic_atom": 0}, {"order": "spins opposed in all of the Ni1–Ni2 pairs at 3.02 Å, none of the Ni2–Ni2 pairs at 3.03 Å, all at 4.72 Å and none of the Ni1–Ni1 pairs at 4.90 Å", "energy_meV_per_magnetic_atom": 0.7}]}, "ground_state": {"method": "r²SCAN+U", "program": "dft", "energy_above_hull_meV_per_atom": 0}, "notes_on_the_results": {"notes": ["By their coarse meshes of k-points, the list's energies can be several meV off.", "Spins are parallel out to 3.08 Å, and opposed in all of the Ni2–Ni2 pairs at 4.72 Å and in all of the Ni1–Ni1 pairs at 4.90 Å.", "This is the lowest state found from 27 collinear starts. The list's distances and energies, per Ni, are from rougher runs with fewer k-points, on the structure relaxed from parallel spins. With the full k-points, and relaxed only where that promised a gain, this state lies 1.5 meV per Ni below parallel spins. Relaxing this order promised next to no gain, so its structure is the one to which the parallel start relaxed. The list leaves out further states, from −0.4 up."]}}